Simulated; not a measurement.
{"formula": "Y2Co3NiP4", "space_group": "P-4m2", "property": "magnetocrystalline anisotropy and orbital moments", "method": {"name": "r²SCAN with spin–orbit coupling, in the projected form, by second variation, summed by tetrahedra", "program": "dft", "known_error": "On 20 ferromagnetic metals in our tests, given their measured structures and orders, it had the measured easy direction for 16 and the anisotropy constant within a factor of two for 10, but another order can reverse its sign. r²SCAN has no unique form for spins that can tilt. On 60 random magnets with small cells, in the DFT code but with smearing, older PAW data and coarser k-meshes, the spin–orbit part in its multicollinear form, which we trust less, differed from the projected form's by a median of 21%, and had the other sign for 6. In the projected form, second variation came within 10% of self-consistent runs for 56 of the 58 of those that had both."}, "notes": ["The anisotropy is for 0 K, and includes the dipolar energy. We haven't tested the orbital moments against measurements.", "The remaining notes are on the crystal's structure and ground state.", "r²SCAN puts the magnetic metals Cr, Fe and Co too low in energy beside many of their compounds, so one that has been made can seem unstable, most of all where that element is among its competing phases.", "r²SCAN can give a metal moments that are too large, or that the real one lacks, and can choose the wrong order."], "caution": "Some of these results are doubtful; see the notes after them.", "structure": {"cell": {"a": 3.913, "c": 9.052}, "sites": [["Y", "2g", 0, 0.5, 0.2559], ["Co", "1a", 0, 0, 0], ["Co", "2g", 0, 0.5, 0.6116], ["Ni", "1b", 0.5, 0.5, 0], ["P", "1c", 0.5, 0.5, 0.5], ["P", "1d", 0, 0, 0.5], ["P", "2g", 0, 0.5, 0.8612]], "relaxed_in": "r²SCAN", "starting_structure": "a calculated one from the Alexandria database"}, "values": {"anisotropy_constant_MJ_per_m3": -0.016, "anisotropy_energy_meV_per_magnetic_atom": -0.014, "easy_plane_at_right_angles_to": "c", "direction_is_clear_of_the_k_point_error": true, "orbital_moments_μB": {"spins along c": {"Y": -0.003, "Co1": 0.053, "Co2": 0.001, "Ni": 0.021}, "spins along a": {"Y": -0.002, "Co1": 0.04, "Co2": 0.003, "Ni": 0.005}}}, "ground_state": {"method": "r²SCAN", "program": "dft", "energy_above_hull_meV_per_atom": 22, "magnetic_order": "antiferromagnetic"}, "notes_on_the_results": {"notes": ["In the calculated order, spins are parallel out to 8.75 Å, and opposed in all of the Co1–Co1 pairs at 9.05 Å and in all at 9.86 Å. An element's sites are numbered as they come in the structure. The real crystal's pattern can be another.", "Spin–orbit coupling is added to the collinear state by second variation. In r²SCAN the spin moments within atomic spheres are Co1 ±1.17, Co2 ±0.03, Ni ±0.31 μB. The magnetic atoms are taken to be those of Co1.", "The spins lie in the plane at right angles to c. Along c they cost 0.0141 meV per magnetic atom more, so K = −0.0163 MJ/m³, to within about 0.0027 from the k-points and how they are summed.", "In meV per magnetic atom, the energy along a less that along c is made of +0.0003 from spin–orbit coupling in second variation with smearing, +0.0006 from removing the smearing and −0.0149 from the dipolar fields between the atoms (without a sample's shape). Half the change in each element's spin–orbit energy is Y −0.0087, Co +0.0166, Ni −0.0142, P +0.0062. That splits what two elements cause together equally between them, and would add up to the first part if second order were exact. The shares leave out what removing the smearing adds, so they are at best a rough guide to which element causes the anisotropy.", "Orbital moments are means over a site's atoms, projected on orthogonalised (Löwdin) atomic orbitals, in second variation, and positive where parallel to the atom's spin.", "The elements' parts nearly cancel, so second variation may be far off a self-consistent result.", "The dipolar part is summed over the spin density of the run without spin–orbit coupling. It leaves out each atom's field on itself, taking an atom to be all the points that lie nearest to it. With touching spheres as the atoms, it would be −0.0154 meV per magnetic atom, in place of −0.0149.", "In its projected form, r²SCAN sees the spin density only along the direction that is being tested, so a tilt of the spins away from that direction has no exchange field.", "By the DFT code's own check, second variation's spin–orbit part may be off even in sign, through terms of higher order in the coupling or too coarse a k-mesh.", "The finest k-mesh has 1,296 points. The directions' energies are summed on it by tetrahedra, which have no smearing but converge more slowly with the k-mesh. The density, the spin and orbital moments and the elements' shares have a Gaussian smearing of 0.1 eV. The PAW data and the cutoff, of 561 eV, are the defaults of the DFT code."]}, "run_times": {"this_property": ["r²SCAN single point (20 atoms, 162 k-points, spin-polarised): 49 s on 8 vCPUs (Intel Xeon).", "NumPy and SciPy, dipolar sum over the spin density: 11 s on 8 vCPUs (Intel Xeon).", "r²SCAN single point with force-theorem magnetic anisotropy, continued from the converged state, 2 runs (20 atoms, 162 k-points, spin-polarised): 3.6 min and 12 min (1,296-point k-mesh for the non-self-consistent bands) on 8 vCPUs (Intel Xeon).", "Together these used 2.2 vCPU-hours."]}}